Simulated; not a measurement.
{"formula": "Cr2WF8", "space_group": "P-1", "property": "refractive index and optical absorption", "method": {"name": "r²SCAN+U by independent particles, moved to HSE06's gap, without excitons, local fields, phonons or spin–orbit coupling", "program": "dft", "known_error": "We have no test on magnets, and in our tests on 54 other crystals with direct gaps over 1.2 eV, it missed the refractive index measured below the gap by 3% on average."}, "notes": ["In a magnet one shift for all transitions is crude, and those within an ion's own shell, which colour many such crystals, are missing. If p, d or f levels of W form a band edge, spin–orbit coupling mixes them, which can brighten a weak or forbidden transition, though not one that parity forbids, and can shrink the spread between polarisations.", "Spin–orbit coupling, which is left out, may change the gap and this spectrum.", "The onsets share the error of HSE06's gap. In our tests on 44 magnetic insulators of 3d metals, HSE06 missed the measured gap, mostly an edge of absorption, by 0.7 eV on average, and was usually too wide.", "The remaining notes are on the crystal's structure and ground state.", "The gap in r²SCAN+U may be too narrow, but a U on Mo or W can also open a gap in a crystal that is really a metal.", "The magnetic orders were compared without spin–orbit coupling, which is strong on W, and can change which is lowest.", "r²SCAN+U can choose the wrong magnetic order, or give one to a crystal that really has none."], "caution": "The crystal's structure or ground state is in some doubt; see the notes after the results.", "values": {"refractive_index_at_long_wavelengths": 1.63, "electronic_permittivity": 2.66, "refractive_index_at_589_nm": 1.69, "refractive_index_at_589_nm_by_polarisation": {"at 22° from a": 1.6, "at 21° from c": 1.69, "at 32° from b": 1.77}, "birefringence_at_long_wavelengths": 0.072, "birefringence_at_589_nm": 0.166, "abbe_number": null, "onset_of_direct_absorption_at_1_per_μm_eV": 2.28, "onset_above_band_gap_eV": 0.01, "onset_of_direct_absorption_at_10_per_μm_eV": 3.05, "direct_absorption_at_589_nm_per_μm": 0, "efficiency_of_an_ideal_solar_cell_0.5_μm_thick_by_direct_absorption_percent": 7.6}, "structure": {"cell": {"a": 4.01, "b": 5.866, "c": 6.536, "alpha": 68.66, "beta": 87.91, "gamma": 88.51}, "sites": [["Cr", "2i", 0.2386, 0.3516, 0.3919], ["W", "1a", 0, 0, 0], ["F", "2i", 0.2319, 0.1049, 0.6984], ["F", "2i", 0.2438, 0.6898, 0.1423], ["F", "2i", 0.2618, 0.6368, 0.6028], ["F", "2i", 0.2535, 0.1806, 0.1366]], "relaxed_in": "r²SCAN+U (U = 1 eV on Cr and 3 eV on W)", "starting_structure": "a calculated one from the Alexandria database"}, "ground_state": {"method": "r²SCAN+U", "program": "dft", "energy_above_hull_meV_per_atom": 191, "magnetic_order": "antiferromagnetic"}, "notes_on_the_results": {"notes": ["Every transition is moved up by 0.94 eV, which makes the least direct gap 2.28 eV, as in HSE06. That is also its band gap, to within 0.02 eV.", "The transition across r²SCAN+U's least direct gap is weak: its Kane energy 2|p|²/m is 0.01 eV, as a mean over polarisations. No transition at that point up to 3.0 eV higher has a mean Kane energy of 1 eV.", "Some polarisation reaches 1 per μm at 2.28 eV, and each has done so by 4.30 eV. But they don't all reach it at once until 4.55 eV.", "Up to 9 eV, the mean ε₂, smoothed by 0.1 eV, has 5 peaks, of which the lowest in energy and the most prominent are 0.85 at 3.1 eV, 0.60 at 4.1 eV, 0.51 at 5.0 eV and 1.2 at 8.0 eV.", "The mean index doesn't rise from 656 nm to 486, where it is 1.67 and 1.66, so it has no Abbe number.", "Sunlight (AM1.5G) offers 9.5 mA/cm² above the band gap of 2.27 eV, of which a film 500 nm thick on a mirror, with no reflection at its front, absorbs 4.2. With only the radiative loss of a perfect absorber with that gap, a film's efficiency would be 7.6%.", "The remaining notes are on the crystal's structure and ground state.", "The lowest calculated mixture of competing phases rests on the fitted energy of W, with which that metal's compounds are usually off by 0.1 eV for each of its atoms, and seldom by over 0.3. Alloys and other metal-rich compounds of W are left out in r²SCAN+U, and one of them might lower the mixture."]}, "run_times": {"this_property": ["HSE06 single point with band energies (22 atoms, 24 k-points, bands at 7 k-points, spin-polarised): 49 s on 16 vCPUs (AMD EPYC).", "r²SCAN+U single point with independent-particle optics (22 atoms, 150 k-points, 191 bands, k·p interpolation between the k-points, spin-polarised): 1.9 min on 16 vCPUs (AMD EPYC).", "r²SCAN+U single point with independent-particle optics (22 atoms, 150 k-points, 1 k-point for the optics, 59 empty bands, spin-polarised): 51 s on 16 vCPUs (AMD EPYC).", "Together these used 58 vCPU-minutes."]}}